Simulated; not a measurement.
{"formula": "Y3Au4Ge2Si2", "space_group": "Immm", "property": "electric field gradients and quadrupole couplings", "method": {"name": "r²SCAN", "program": "dft", "known_error": "These runs use's own PAW data, which differ from the ground state's."}, "notes": ["The gradients are for atoms at rest. Vzz is the tensor's principal value of largest size. A coupling is the size of eQVzz/h, for the isotope's tabulated quadrupole moment Q (Stone, IAEA, INDC(NDS)-0833, 2021). A site's number counts its element's sites in the structure's order.", "Spin–orbit coupling is left out, which can move the gradients at and beside Au. In our tests it moved some heavy elements' by next to nothing, and Bi's in Bi₂Se₃ by over half."], "caution": "Some of these results are doubtful; see the notes after them.", "values": {"sites": {"Y1": {"Vzz_1e21_V_per_m2": 2.13, "asymmetry": 0.93}, "Y2": {"Vzz_1e21_V_per_m2": -1.65, "asymmetry": 0.82}, "Au": {"Vzz_1e21_V_per_m2": -9.74, "asymmetry": 0.48, "Vzz_axis": "at 57° to its shortest bond (to Ge)", "isotope": "197Au", "quadrupole_coupling_size_MHz": 129, "highest_NQR_line_MHz": 66.9}, "Ge": {"Vzz_1e21_V_per_m2": -8.18, "asymmetry": 0.49, "isotope": "73Ge", "quadrupole_coupling_size_MHz": 38.8, "highest_NQR_line_MHz": 6.33}, "Si": {"Vzz_1e21_V_per_m2": -2.81, "asymmetry": 0.94}}}, "structure": {"cell": {"a": 4.282, "b": 6.934, "c": 14.396}, "sites": [["Y", "2a", 0, 0, 0], ["Y", "4j", 0.5, 0, 0.3737], ["Au", "8l", 0, 0.2992, 0.3284], ["Ge", "4h", 0, 0.1857, 0.5], ["Si", "4i", 0, 0, 0.2163]], "relaxed_in": "r²SCAN", "starting_structure": "a calculated one from the Open Quantum Materials Database"}, "ground_state": {"method": "r²SCAN", "program": "dft", "energy_above_hull_meV_per_atom": 33, "magnetic_order": "none"}, "notes_on_the_results": {"notes": ["By Löwdin's projections in the DFT code, Au's d orbitals hold 9.58 electrons, and dxy + dx²−y² − (dxz + dyz)/2 − dz² is +0.03, with z along the axis of Vzz. These counts move charge from anions to cations, so they compare only between sites with like neighbours, and to about 0.03 electron. A positive imbalance makes Vzz more positive, but uneven p orbitals, which aren't counted, often outweigh it.", "The gradient at Au is less sure than the known error says. Those of linear gold(I) were 11 to 38% too small, and those of square-planar gold(III) up to 1.9 mm/s off, most of all where the measured one is near zero.", "At Y1, Y2, Ge and Si, a coarser mesh of k-points may change the gradient by up to a quarter, or by 0.04 × 10²¹ V/m² where it is small.", "Where the asymmetry is near 1, Vzz's sign and axis say little."]}, "run_times": {"this_property": ["r²SCAN single point with electric field gradients (11 atoms, 1,024 k-points): 2.7 min on 4 vCPUs (Intel Xeon).", "r²SCAN single point with electric field gradients on a coarser k-mesh as a check (11 atoms, 432 k-points): 52 s on 4 vCPUs (Intel Xeon).", "r²SCAN single point (11 atoms, 432 k-points): 41 s on 4 vCPUs (AMD EPYC).", "Together these used 17 vCPU-minutes."]}}